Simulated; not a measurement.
{"formula": "TaMn2B4", "space_group": "Immm", "property": "magnetocrystalline anisotropy and orbital moments", "method": {"name": "r²SCAN with spin–orbit coupling, in the projected form, by second variation, summed by tetrahedra", "program": "dft", "known_error": "On 20 ferromagnetic metals in our tests, given their measured structures and orders, it had the measured easy direction for 16 and the anisotropy constant within a factor of two for 10, but another order can reverse its sign. r²SCAN has no unique form for spins that can tilt. On 60 random magnets with small cells, in the DFT code but with smearing, older PAW data and coarser k-meshes, the spin–orbit part in its multicollinear form, which we trust less, differed from the projected form's by a median of 21%, and had the other sign for 6. In the projected form, second variation came within 10% of self-consistent runs for 56 of the 58 of those that had both."}, "notes": ["The anisotropy field is 2K/M, the magnetic hardness is √(K/μ₀M²), and the bound on the energy product is for a coercivity as large as that field.", "With so heavy an element, second variation can be a third off a self-consistent result.", "The anisotropy is for 0 K, and includes the dipolar energy. We haven't tested the orbital moments against measurements.", "An element's sites are numbered as they come in the structure.", "The remaining notes are on the crystal's structure and ground state.", "r²SCAN can give a metal moments that are too large, or that the real one lacks, and can choose the wrong order."], "structure": {"cell": {"a": 3.022, "b": 3.158, "c": 12.926}, "sites": [["Ta", "2a", 0, 0, 0], ["Mn", "4j", 0.5, 0, 0.1877], ["B", "4i", 0, 0, 0.4289], ["B", "4j", 0.5, 0, 0.3549]], "relaxed_in": "r²SCAN", "starting_structure": "a calculated one from the Materials Project"}, "values": {"anisotropy_constant_MJ_per_m3": 0.4, "anisotropy_energy_meV_per_magnetic_atom": 0.077, "easy_axis": "a", "hard_axis": "c", "direction_is_clear_of_the_k_point_error": true, "anisotropy_field_T": 1.2, "magnetic_hardness_parameter": 0.81, "bound_on_the_energy_product_kJ_per_m3": 151, "spin_magnetisation_T": 0.87, "orbital_moments_μB": {"spins along a": {"Ta": -0.014, "Mn": 0.04}, "spins along b": {"Ta": -0.008, "Mn": 0.049}}}, "ground_state": {"method": "r²SCAN", "program": "dft", "energy_above_hull_meV_per_atom": 0, "magnetic_order": "ferromagnetic"}, "notes_on_the_results": {"notes": ["Spin–orbit coupling is added to the collinear state by second variation. In r²SCAN the spin moments within atomic spheres are Mn 2.34, B2 −0.08 μB.", "The easiest direction is a. Spins along b cost 0.077 meV per magnetic atom more, and along c, the hardest, 0.282. The barrier between the first two is K = 0.399 MJ/m³, to within about 0.060 from the k-points and how they are summed.", "In meV per magnetic atom, the energy along b less that along a is made of +0.075 from spin–orbit coupling in second variation with smearing, +0.001 from removing the smearing and +0.001 from the dipolar fields between the atoms (without a sample's shape). Half the change in each element's spin–orbit energy is Ta −0.039, Mn +0.098, B +0.000. That splits what two elements cause together equally between them, and would add up to the first part if second order were exact.", "Orbital moments are means over a site's atoms, projected on orthogonalised (Löwdin) atomic orbitals, in second variation, and positive where parallel to the atom's spin.", "The dipolar part is summed over the spin density of the run without spin–orbit coupling. It leaves out each atom's field on itself, taking an atom to be all the points that lie nearest to it. With touching spheres as the atoms, it would be +0.003 meV per magnetic atom, in place of +0.001.", "In its projected form, r²SCAN sees the spin density only along the direction that is being tested, so a tilt of the spins away from that direction has no exchange field.", "The finest k-mesh has 4,608 points. The directions' energies are summed on it by tetrahedra, which have no smearing but converge more slowly with the k-mesh. The density, the spin and orbital moments and the elements' shares have a Gaussian smearing of 0.1 eV. The PAW data and the cutoff, of 528 eV, are the defaults of the DFT code."]}, "run_times": {"this_property": ["r²SCAN single point (7 atoms, 576 k-points, spin-polarised): 14 s on 4 vCPUs (Intel Xeon).", "NumPy and SciPy, dipolar sum over the spin density: 3 s on 4 vCPUs (Intel Xeon).", "r²SCAN single point with force-theorem magnetic anisotropy, continued from the converged state (7 atoms, 576 k-points, 4,608-point k-mesh for the non-self-consistent bands, spin-polarised): 1.8 min on 4 vCPUs (Intel Xeon).", "Together these used 8.5 vCPU-minutes."]}}